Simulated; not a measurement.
{"material": "TaCr₂ on Ga₂AsSb(110)", "family": "metallic compounds on III–V and II–VI semiconductors", "design": {"semiconductor": "Ga2AsSb", "face": "(110)", "contact": "TaCr2"}, "name": "TaCr₂ on Ga₂AsSb(110)", "semiconductor": "Ga2AsSb", "semiconductor_face": "(110)", "contact": "TaCr2", "contact_structure": "relaxed from COD 1527318", "contact_space_group": "P6_3/mmc", "spin": "none, so any magnetic order is left out", "terminating_element": null, "segregated_element": null, "method": "Periodic cells of alternating semiconductor and contact, each with two interfaces and its own orientation of the contact, which takes the strain. The learned potential PET-MAD chose each cell's endings and arrangement. Our DFT code then relaxed all but the semiconductor's middle in r²SCAN (with that build's own PAW datasets, at 480 eV). That build's own runs of the bulk crystals set its energies and levels against tables of the crystals' lattices, energies of formation and HSE06 band edges. Those tables and the comparison with measurements were made beforehand, with older builds of our DFT code. A barrier joins r²SCAN's Fermi level to the bulk's HSE06 band edges through the electrostatic potential in that middle, with spin–orbit coupling in the valence edge. It and the interface energy are means of the cell's two interfaces. The interface energy is against the bulk semiconductor and the strained contact, whose strain energy is the learned potential's, at the chemical potentials given, which are in the middle of any range that is left free, and against the pure element for any added atoms. That with no reservoir has each cell at the potentials that favour it least, of those that the two crystals allow with the difference between the two mixed elements held as given. A relaxation has settled once its forces are under 0.12 eV/Å and the next step promises under 0.03 eV, or once they are under 0.35 eV/Å and two steps have gained under 0.03 eV.", "check_against_measurements": {"summary": "This method failed its comparison with measurements on such contacts. Against 47 published barriers of cleanly laid contacts on III–V crystals, nearly all pure metals and two on an antimony-covered face, it was 0.30 eV off (root mean square), and 0.19 eV too low on average. The difference between two contacts on one crystal was 0.22 eV off, which is worse than the 0.17 eV of predicting none, though the difference between two semiconductors under one metal did beat that. These compounds, the ordered alloys and interface energies are unchecked. So these values are this method's, and aren't known to be a real contact's.", "properties": {}}, "notes": ["with one cell, the barrier is that of the arrangement found, and another search could give a different one", "arsenic's chemical potential is against its layers as r²SCAN relaxed them, which lie much further apart than in grey arsenic", "every interface is clean and at 0 K; the search lets the outer 3 to 4 Å of each crystal mix, which for a reactive metal can take up most or all of the contact, as that may be only 11 Å thick", "the search is short and can miss the lowest arrangement, and the barriers have no image lowering or band bending", "the k-mesh is shifted to leave out the zone's centre, so states at a band's very edge aren't sampled; a negative barrier means that the Fermi level lies in the band, and its size is rough", "VASP supplied the band edges' small steps from the k-mesh to the true extrema, and the spin–orbit shift", "the two mixed elements' chemical potentials differ as the energies of formation of GaAs and GaSb do, or as nearly as the contact allows", "Ga₂AsSb is an ordered crystal, which stands for the alloy with equal parts", "a parent compound's calculated gap is 0.2 to 0.4 eV too narrow, so this crystal's is probably narrower than the real alloy's"], "caution": "Some of these results are doubtful; see the notes after them.", "electron_barrier_eV": 0.06, "hole_barrier_eV": 0.35, "hse06_band_gap_eV": 0.41, "interface_energy_J_per_m2": 1.05, "interface_energy_with_no_reservoir_J_per_m2": 1.14, "values_are": "means over the cells", "cells_without_a_result": 0, "barrier_standard_error_eV": 0.14, "barrier_standard_error_is": "from the 0.14 eV by which such a contact's cells usually scatter", "chemical_potentials_against_the_elements_eV": {"Ga": -0.2, "As": -0.63, "Sb": -0.2, "Ta": -0.16, "Cr": -0.08}, "cells": [{"contact_face": "(0001)", "contact_strains_percent": [-1.0, -3.0], "area_angstrom2": 98.6, "formula": "As24Cr64Ga49Sb25Ta39", "electron_barrier_eV": 0.06, "hole_barrier_eV": 0.35, "interface_energy_J_per_m2": 1.05, "k_mesh": [4, 2, 1], "largest_force_eV_per_angstrom": 0.043, "relaxation_settled": true, "thickest_mixed_layer_angstrom": 0.4, "contact_atoms": 103, "contact_atoms_over_3.6_angstrom_from_the_semiconductors": 69, "structure_from_the_learned_potential": {"lattice_angstrom": [[-8.351, 0.0, 0.0], [-4.176, -11.811, 0.0], [-6.024, -5.573, 39.473]], "species": ["Cr", "Cr", "Cr", "Cr", "Cr", "Cr", "Cr", "Cr", "Cr", "Cr", "Cr", "Cr", "Cr", "Cr", "Cr", "Ta", "Ta", "Ta", "Ta", "Ta", "Cr", "Cr", "Cr", "Ga", "Cr", "Cr", "Ta", "Ta", "Ta", "Ta", "Ga", "Ga", "Ga", "Sb", "Ga", "Sb", "Sb", "Sb", "Sb", "As", "As", "Ga", "As", "As", "Ga", "Ga", "Ga", "Ga", "Ga", "Ga", "Ga", "Sb", "Sb", "Sb", "Sb", "As", "Ga", "As", "Ga", "As", "Ga", "As", "Ga", "Ga", "Sb", "Ga", "Sb", "Ga", "Sb", "Ga", "Sb", "As", "Ga", "As", "Ga", "As", "Ga", "As", "Ga", "Ga", "Sb", "Ga", "Sb", "Ga", "Sb", "Ga", "Sb", "As", "Ga", "As", "Ga", "As", "Ga", "As", "Ga", "Ga", "Sb", "Ga", "Sb", "Ga", "Sb", "Ga", "Sb", "As", "As", "As", "As", "Ga", "Ga", "Ga", "Ga", "Ga", "Sb", "Ga", "Ga", "Sb", "Ga", "Sb", "Sb", "As", "Ga", "Ga", "As", "As", "As", "Ga", "Ta", "Ta", "Ta", "Ta", "Ta", "Ga", "Cr", "Cr", "Cr", "Cr", "Ta", "Ta", "Ta", "Ta", "Ta", "Cr", "Cr", "Cr", "Cr", "Cr", "Cr", "Cr", "Cr", "Cr", "Cr", "Cr", "Cr", "Cr", "Cr", "Cr", "Ta", "Ta", "Ta", "Ta", "Ta", "Cr", "Cr", "Cr", "Cr", "Cr", "Ta", "Ta", "Ta", "Ta", "Ta", "Cr", "Cr", "Cr", "Cr", "Cr", "Cr", "Cr", "Cr", "Cr", "Cr", "Cr", "Cr", "Cr", "Cr", "Cr", "Ta", "Ta", "Ta", "Ta", "Ta", "Cr", "Cr", "Cr", "Cr", "Cr", "Ta", "Ta", "Ta", "Ta", "Ta"], "cartesian_positions_angstrom": [[-7.902, -2.155, -15.976], [-1.648, -0.988, -15.97], [-7.92, 0.166, -15.939], [-5.774, -8.087, -15.934], [-7.882, -6.872, -15.937], [-3.709, -9.255, -15.929], [-7.88, -4.54, -15.952], [-9.946, -5.713, -15.935], [-3.695, -6.913, -15.924], [-3.713, -4.532, -15.927], [-3.755, -2.196, -15.92], [-5.774, -3.364, -15.909], [-7.903, -9.292, -15.882], [-3.758, 0.194, -15.858], [-9.948, -10.447, -15.855], [-1.617, -3.309, -14.535], [-5.814, -10.487, -14.426], [-5.752, -5.741, -14.428], [-9.929, -8.05, -14.38], [-5.884, -1.028, -14.351], [-11.442, -10.567, -13.827], [-7.21, -7.994, -13.824], [-3.038, -1.11, -13.756], [-8.661, -1.038, -13.765], [-7.198, -3.25, -13.769], [-2.962, -5.778, -13.74], [-4.348, -8.139, -13.58], [-8.504, -5.558, -13.56], [-4.391, -3.428, -13.51], [-8.559, -10.457, -13.397], [-4.668, -1.181, -11.834], [-8.667, -7.55, -11.792], [-7.08, -0.434, -11.783], [-2.032, -4.158, -11.829], [-4.349, -6.047, -11.692], [-6.253, -9.078, -11.73], [-10.78, -9.356, -11.708], [-2.12, -0.063, -11.617], [-6.531, -4.487, -11.587], [-8.137, -1.447, -9.54], [-4.183, -1.663, -9.413], [-1.948, -2.822, -9.505], [-4.22, -7.096, -9.296], [-8.439, -7.363, -9.265], [-6.265, -3.014, -9.335], [-10.587, -8.57, -9.196], [-6.25, -8.516, -9.155], [-4.182, -0.142, -7.373], [-8.312, -0.165, -7.359], [-8.409, -5.959, -7.237], [-4.154, -5.9, -7.195], [-2.072, -4.342, -7.348], [-6.234, -10.393, -7.347], [-10.454, -10.364, -7.319], [-6.295, -4.473, -7.227], [-8.351, -7.381, -5.22], [-10.439, -8.755, -5.22], [-4.176, -7.381, -5.22], [-6.264, -8.755, -5.22], [-4.176, -1.476, -5.22], [-6.264, -2.85, -5.22], [-8.351, -1.476, -5.22], [-2.088, -2.85, -5.22], [-8.351, -6.008, -3.132], [-10.439, -10.334, -3.132], [-4.176, -6.008, -3.132], [-6.264, -10.334, -3.132], [-4.176, -0.103, -3.132], [-6.264, -4.429, -3.132], [-8.351, -0.103, -3.132], [-2.088, -4.429, -3.132], [-8.351, -7.381, -1.044], [-10.439, -8.755, -1.044], [-4.176, -7.381, -1.044], [-6.264, -8.755, -1.044], [-4.176, -1.476, -1.044], [-6.264, -2.85, -1.044], [-8.351, -1.476, -1.044], [-2.088, -2.85, -1.044], [-8.351, -6.008, 1.044], [-10.439, -10.334, 1.044], [-4.176, -6.008, 1.044], [-6.264, -10.334, 1.044], [-4.176, -0.103, 1.044], [-6.264, -4.429, 1.044], [-8.351, -0.103, 1.044], [-2.088, -4.429, 1.044], [-8.351, -7.381, 3.132], [-10.439, -8.755, 3.132], [-4.176, -7.381, 3.132], [-6.264, -8.755, 3.132], [-4.176, -1.476, 3.132], [-6.264, -2.85, 3.132], [-8.351, -1.476, 3.132], [-2.088, -2.85, 3.132], [-8.351, -6.008, 5.22], [-10.439, -10.334, 5.22], [-4.176, -6.008, 5.22], [-6.264, -10.334, 5.22], [-4.176, -0.103, 5.22], [-6.264, -4.429, 5.22], [-8.351, -0.103, 5.22], [-2.088, -4.429, 5.22], [-8.407, -7.459, 7.168], [-4.13, -7.396, 7.245], [-4.194, -1.491, 7.314], [-8.354, -1.476, 7.334], [-6.247, -8.646, 7.196], [-6.288, -2.818, 7.287], [-10.457, -8.837, 7.369], [-2.091, -2.926, 7.479], [-4.297, 0.157, 9.147], [-6.226, -10.33, 9.141], [-8.444, -6.171, 9.223], [-8.181, 0.093, 9.242], [-6.292, -4.623, 9.234], [-4.079, -6.117, 9.343], [-10.424, -10.016, 9.721], [-2.072, -4.425, 9.805], [-8.362, -7.585, 11.334], [-4.285, -3.293, 11.345], [-6.343, -9.069, 11.383], [-3.995, -0.862, 11.41], [-4.098, -7.461, 11.505], [-8.229, -0.701, 11.586], [-7.004, -4.134, 11.663], [-10.465, -8.811, 12.766], [-2.075, -4.256, 12.9], [-6.177, -11.417, 12.933], [-6.285, -6.593, 13.033], [-6.232, -1.871, 13.034], [-9.087, -11.173, 13.176], [-9.093, -6.472, 13.285], [-9.02, -2.085, 13.279], [-4.816, -9.01, 13.292], [-4.985, -4.281, 13.367], [-7.637, -8.94, 13.878], [-3.436, -1.935, 13.9], [-11.787, -11.229, 13.883], [-3.474, -6.512, 13.965], [-7.719, -4.252, 14.111], [-7.613, -11.31, 15.328], [-9.757, -7.761, 15.37], [-1.368, -0.661, 15.359], [-5.544, -0.668, 15.357], [-9.747, -10.054, 15.358], [-3.432, -8.906, 15.375], [-5.567, -10.149, 15.38], [-5.567, -7.748, 15.414], [-7.624, -1.831, 15.426], [-3.47, -4.209, 15.441], [-7.642, -6.605, 15.445], [-1.424, -3.058, 15.455], [-5.58, -3.014, 15.466], [-5.588, -5.424, 15.476], [-9.782, -5.379, 15.479], [-3.476, -1.844, 16.937], [-11.82, -11.284, 16.915], [-7.653, -8.941, 16.91], [-3.485, -6.573, 16.974], [-7.668, -4.209, 17.029], [-4.874, -4.203, 17.474], [-9.039, -1.829, 17.431], [-9.034, -11.298, 17.382], [-4.869, -8.936, 17.414], [-9.047, -6.584, 17.457], [-6.251, -1.833, 17.956], [-6.247, -11.294, 17.925], [-10.428, -8.935, 17.936], [-6.26, -6.581, 17.962], [-2.092, -4.203, 17.985], [-4.151, -0.683, 19.472], [-4.155, -10.136, 19.468], [-8.336, -7.782, 19.47], [-4.161, -5.41, 19.507], [-8.339, -3.037, 19.504], [-2.107, -1.84, 19.488], [-10.454, -11.289, 19.466], [-6.289, -8.938, 19.465], [-10.465, -6.569, 19.503], [-6.292, -4.2, 19.505], [-4.158, -2.994, 19.5], [-8.328, -0.633, 19.472], [-8.337, -10.101, 19.455], [-4.16, -7.732, 19.489], [-8.344, -5.365, 19.51], [-6.25, -1.839, 21.017], [-6.251, -11.3, 20.996], [-10.44, -8.933, 21.008], [-6.258, -6.565, 21.005], [-2.089, -4.204, 21.052], [-4.868, -4.198, 21.547], [-9.039, -1.846, 21.539], [-9.039, -11.296, 21.523], [-4.866, -8.938, 21.517], [-9.061, -6.564, 21.534], [-3.469, -1.845, 22.048], [-11.82, -11.294, 22.022], [-7.665, -8.937, 21.971], [-3.485, -6.567, 22.055], [-7.667, -4.201, 22.035]]}, "structure_relaxed_in_r2scan": {"lattice_angstrom": [[-8.351, 0.0, 0.0], [-4.176, -11.811, 0.0], [-6.035, -5.581, 39.48]], "species": ["Cr", "Cr", "Cr", "Cr", "Cr", "Cr", "Cr", "Cr", "Cr", "Cr", "Cr", "Cr", "Cr", "Cr", "Cr", "Ta", "Ta", "Ta", "Ta", "Ta", "Cr", "Cr", "Cr", "Ga", "Cr", "Cr", "Ta", "Ta", "Ta", "Ta", "Ga", "Ga", "Ga", "Sb", "Ga", "Sb", "Sb", "Sb", "Sb", "As", "As", "Ga", "As", "As", "Ga", "Ga", "Ga", "Ga", "Ga", "Ga", "Ga", "Sb", "Sb", "Sb", "Sb", "As", "Ga", "As", "Ga", "As", "Ga", "As", "Ga", "Ga", "Sb", "Ga", "Sb", "Ga", "Sb", "Ga", "Sb", "As", "Ga", "As", "Ga", "As", "Ga", "As", "Ga", "Ga", "Sb", "Ga", "Sb", "Ga", "Sb", "Ga", "Sb", "As", "Ga", "As", "Ga", "As", "Ga", "As", "Ga", "Ga", "Sb", "Ga", "Sb", "Ga", "Sb", "Ga", "Sb", "As", "As", "As", "As", "Ga", "Ga", "Ga", "Ga", "Ga", "Sb", "Ga", "Ga", "Sb", "Ga", "Sb", "Sb", "As", "Ga", "Ga", "As", "As", "As", "Ga", "Ta", "Ta", "Ta", "Ta", "Ta", "Ga", "Cr", "Cr", "Cr", "Cr", "Ta", "Ta", "Ta", "Ta", "Ta", "Cr", "Cr", "Cr", "Cr", "Cr", "Cr", "Cr", "Cr", "Cr", "Cr", "Cr", "Cr", "Cr", "Cr", "Cr", "Ta", "Ta", "Ta", "Ta", "Ta", "Cr", "Cr", "Cr", "Cr", "Cr", "Ta", "Ta", "Ta", "Ta", "Ta", "Cr", "Cr", "Cr", "Cr", "Cr", "Cr", "Cr", "Cr", "Cr", "Cr", "Cr", "Cr", "Cr", "Cr", "Cr", "Ta", "Ta", "Ta", "Ta", "Ta", "Cr", "Cr", "Cr", "Cr", "Cr", "Ta", "Ta", "Ta", "Ta", "Ta"], "cartesian_positions_angstrom": [[-7.878, -2.16, -15.943], [-1.62, -0.985, -15.946], [-7.888, 0.179, -15.917], [-5.758, -8.085, -15.937], [-7.882, -6.86, -15.951], [-3.686, -9.242, -15.949], [-7.858, -4.534, -15.952], [-9.94, -5.7, -15.939], [-3.693, -6.904, -15.939], [-3.692, -4.539, -15.936], [-3.728, -2.191, -15.925], [-5.763, -3.371, -15.948], [-7.872, -9.275, -15.904], [-3.733, 0.198, -15.88], [-9.925, -10.432, -15.889], [-1.605, -3.324, -14.502], [-5.815, -10.493, -14.417], [-5.747, -5.728, -14.468], [-9.919, -8.048, -14.417], [-5.84, -1.027, -14.406], [-11.439, -10.54, -13.924], [-7.198, -7.995, -13.888], [-3.024, -1.126, -13.778], [-8.63, -1.04, -13.698], [-7.188, -3.243, -13.819], [-2.96, -5.785, -13.774], [-4.337, -8.094, -13.6], [-8.492, -5.58, -13.582], [-4.382, -3.403, -13.558], [-8.571, -10.476, -13.453], [-4.663, -1.212, -11.822], [-8.619, -7.557, -11.813], [-6.994, -0.342, -11.821], [-2.067, -4.259, -11.798], [-4.329, -6.1, -11.651], [-6.191, -9.038, -11.742], [-10.788, -9.33, -11.734], [-2.163, -0.025, -11.635], [-6.503, -4.507, -11.612], [-8.142, -1.429, -9.557], [-4.188, -1.697, -9.403], [-1.943, -2.819, -9.524], [-4.244, -7.114, -9.263], [-8.49, -7.376, -9.272], [-6.29, -3.038, -9.38], [-10.625, -8.617, -9.174], [-6.302, -8.523, -9.149], [-4.183, -0.165, -7.384], [-8.33, -0.187, -7.366], [-8.414, -5.965, -7.242], [-4.155, -5.882, -7.184], [-2.062, -4.332, -7.354], [-6.244, -10.401, -7.346], [-10.464, -10.398, -7.3], [-6.307, -4.464, -7.236], [-8.351, -7.381, -5.22], [-10.439, -8.755, -5.22], [-4.176, -7.381, -5.22], [-6.264, -8.755, -5.22], [-4.176, -1.476, -5.22], [-6.264, -2.85, -5.22], [-8.351, -1.476, -5.22], [-2.088, -2.85, -5.22], [-8.351, -6.008, -3.132], [-10.439, -10.334, -3.132], [-4.176, -6.008, -3.132], [-6.264, -10.334, -3.132], [-4.176, -0.103, -3.132], [-6.264, -4.429, -3.132], [-8.351, -0.103, -3.132], [-2.088, -4.429, -3.132], [-8.351, -7.381, -1.044], [-10.439, -8.755, -1.044], [-4.176, -7.381, -1.044], [-6.264, -8.755, -1.044], [-4.176, -1.476, -1.044], [-6.264, -2.85, -1.044], [-8.351, -1.476, -1.044], [-2.088, -2.85, -1.044], [-8.351, -6.008, 1.044], [-10.439, -10.334, 1.044], [-4.176, -6.008, 1.044], [-6.264, -10.334, 1.044], [-4.176, -0.103, 1.044], [-6.264, -4.429, 1.044], [-8.351, -0.103, 1.044], [-2.088, -4.429, 1.044], [-8.351, -7.381, 3.132], [-10.439, -8.755, 3.132], [-4.176, -7.381, 3.132], [-6.264, -8.755, 3.132], [-4.176, -1.476, 3.132], [-6.264, -2.85, 3.132], [-8.351, -1.476, 3.132], [-2.088, -2.85, 3.132], [-8.351, -6.008, 5.22], [-10.439, -10.334, 5.22], [-4.176, -6.008, 5.22], [-6.264, -10.334, 5.22], [-4.176, -0.103, 5.22], [-6.264, -4.429, 5.22], [-8.351, -0.103, 5.22], [-2.088, -4.429, 5.22], [-8.428, -7.488, 7.142], [-4.147, -7.388, 7.248], [-4.209, -1.49, 7.314], [-8.37, -1.47, 7.329], [-6.255, -8.659, 7.213], [-6.309, -2.824, 7.292], [-10.487, -8.858, 7.395], [-2.109, -2.926, 7.483], [-4.328, 0.158, 9.155], [-6.243, -10.338, 9.165], [-8.487, -6.202, 9.193], [-8.186, 0.097, 9.252], [-6.386, -4.612, 9.24], [-4.146, -6.075, 9.35], [-10.439, -9.997, 9.778], [-2.087, -4.433, 9.787], [-8.355, -7.57, 11.324], [-4.246, -3.275, 11.403], [-6.36, -9.068, 11.386], [-3.951, -0.871, 11.404], [-4.104, -7.439, 11.508], [-8.218, -0.706, 11.595], [-7.059, -4.128, 11.66], [-10.448, -8.798, 12.766], [-2.054, -4.261, 12.906], [-6.143, -11.454, 12.966], [-6.292, -6.622, 13.061], [-6.214, -1.886, 13.08], [-9.066, -11.178, 13.146], [-9.075, -6.427, 13.279], [-8.973, -2.135, 13.312], [-4.796, -9.071, 13.275], [-4.992, -4.306, 13.378], [-7.635, -8.957, 13.903], [-3.419, -1.912, 13.935], [-11.773, -11.228, 13.887], [-3.471, -6.541, 13.961], [-7.676, -4.261, 14.134], [-7.585, -11.317, 15.33], [-9.733, -7.765, 15.367], [-1.346, -0.664, 15.363], [-5.524, -0.668, 15.368], [-9.745, -10.042, 15.345], [-3.435, -8.895, 15.343], [-5.557, -10.14, 15.372], [-5.554, -7.762, 15.419], [-7.62, -1.823, 15.429], [-3.439, -4.214, 15.415], [-7.625, -6.618, 15.452], [-1.404, -3.066, 15.43], [-5.557, -3.022, 15.453], [-5.576, -5.432, 15.465], [-9.763, -5.397, 15.455], [-3.449, -1.837, 16.962], [-11.797, -11.265, 16.92], [-7.645, -8.959, 16.934], [-3.465, -6.566, 16.989], [-7.653, -4.207, 17.056], [-4.854, -4.202, 17.466], [-9.016, -1.825, 17.434], [-9.027, -11.31, 17.38], [-4.853, -8.927, 17.416], [-9.026, -6.588, 17.46], [-6.237, -1.834, 17.953], [-6.229, -11.29, 17.919], [-10.415, -8.925, 17.918], [-6.243, -6.578, 17.973], [-2.068, -4.203, 17.964], [-4.128, -0.682, 19.462], [-4.142, -10.126, 19.454], [-8.314, -7.772, 19.477], [-4.147, -5.399, 19.496], [-8.32, -3.034, 19.501], [-2.081, -1.837, 19.482], [-10.441, -11.283, 19.448], [-6.271, -8.932, 19.467], [-10.444, -6.564, 19.498], [-6.268, -4.204, 19.503], [-4.144, -2.999, 19.484], [-8.312, -0.635, 19.46], [-8.324, -10.102, 19.449], [-4.146, -7.734, 19.481], [-8.324, -5.374, 19.513], [-6.235, -1.836, 21.017], [-6.239, -11.29, 20.999], [-10.418, -8.928, 21.0], [-6.235, -6.567, 21.042], [-2.072, -4.204, 21.048], [-4.847, -4.195, 21.539], [-9.025, -1.852, 21.524], [-9.024, -11.284, 21.503], [-4.847, -8.942, 21.504], [-9.05, -6.566, 21.536], [-3.458, -1.832, 21.998], [-11.813, -11.3, 21.964], [-7.647, -8.922, 21.976], [-3.475, -6.575, 22.015], [-7.643, -4.21, 22.02]]}}], "notes_on_the_results": {"notes": ["at electron barriers under 0.19 eV the Fermi level is inside r²SCAN's own conduction band, whose electrons may hold the barrier up", "the search could add or remove atoms at the chemical potentials given, as if from a reservoir, and the interface energy includes what that gained; had the two crystals been their only source, with pure elements left over or the alloy's proportions shifted, the same cells would give 1.14 J/m², or less if those elements reacted in turn"]}, "run_times": ["structure search with the learned potential PET-MAD (201 atoms): 981 s on 16 vCPUs (Intel Xeon).", "r²SCAN relaxation of a contact's cell in our DFT code (201 atoms): 647 s on 32 vCPUs (Intel Xeon).", "r²SCAN single point of a contact's cell in our DFT code (201 atoms): 423 s on 32 vCPUs (Intel Xeon).", "r²SCAN single point of the bulk semiconductor in our DFT code (4 atoms): 6 s on 16 vCPUs (Intel Xeon).", "r²SCAN single points of the bulk references in our DFT code, 6 runs (1 to 12 atoms): 5 to 17 s each on 8 vCPUs (AMD EPYC, Intel Xeon).", "r²SCAN single points of the bulk references in our DFT code (1 atoms): 3 s on 16 vCPUs (AMD EPYC)."]}